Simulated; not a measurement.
{"formula": "Hf2CrFe3", "space_group": "R-3m", "property": "orbital make-up of the electronic states", "method": {"name": "r²SCAN, with Löwdin's projections of the states", "program": "our DFT code", "known_error": "In our tests on 61 crystals, our DFT code and VASP agreed within 0.05 eV on a centre and 1 point on a share nine times in ten, but another choice of orbitals often changes a share by 10 to 60% of itself, and typically moves a centre by 0.1 eV, or by 0.3 for an early metal's d and 0.7 for a metal's p."}, "notes": ["Our DFT code projects the states on free atoms' orbitals, made orthogonal by Löwdin's method, and our own script averages over energy, so counts and shares are approximate.", "A shell's centre is the mean energy of the middle 80% of its filled states, over all its element's atoms, and its marks are the means around their 10% and 90% points. Its count includes its share of the bonds, so a formally empty shell has one too.", "Energies are from the Fermi level, and states are counted down to −12 eV, or −17 for Hf 5d and Cr 3d. A shell may have gaps between its marks, so its centre is a mean and needn't be a level. Weight in a distant band can pull a mark far out, and the centre too.", "Densities of states are of both spins, and are converged to about 5%, except beside narrow peaks and in dips. Those at the Fermi level are averaged over about 0.1 eV, so beside a steep edge they take in its tail.", "The rest of the states lies in shells that aren't named, such as most elements' outer s, or in no orbital, as between the atoms. Most metals' empty p shells aren't projected on, so their neighbours' counts and shares take in part of that weight.", "These states are calculated without spin–orbit coupling, which would split Hf 5d.", "The remaining notes are on the crystal's structure and ground state.", "r²SCAN puts the magnetic metals Cr, Fe and Co too low in energy beside many of their compounds, so one that has been made can seem unstable, most of all where that element is among its competing phases.", "r²SCAN can give a metal moments that are too large, or that the real one lacks, and can choose the wrong order."], "caution": "The crystal's structure or ground state is in some doubt; see the notes after the results.", "values": {"filled_shells": {"Hf 5d": {"electrons_per_atom": 3.2, "centre_eV": -2.19, "lower_mark_eV": -4.5, "upper_mark_eV": -0.5}, "Cr 3d": {"electrons_per_atom": 5.2, "centre_eV": -1.96, "lower_mark_eV": -3.9, "upper_mark_eV": -0.5}, "Fe 3d": {"electrons_per_atom": 6.7, "centre_eV": -2.5, "lower_mark_eV": -4.2, "upper_mark_eV": -0.9}}, "states_at_the_fermi_level_per_eV_per_atom": 0.78, "mean_states_per_eV_per_atom_in_ranges_from_the_fermi_level": {"−1.5 to 0 eV": 1.17, "−0.3 to 0 eV": 0.7, "0 to 0.3 eV": 0.74, "0 to 1.5 eV": 1.03}, "shares_at_the_fermi_level_percent": {"Fe 3d": 35, "Hf 5d": 26, "Cr 3d": 24, "the rest": 14}, "states_at_the_fermi_level_per_eV_per_atom_of_its_element": {"Hf 5d": 0.62, "Cr 3d": 1.13, "Fe 3d": 0.55}}, "structure": {"cell": {"a": 4.975, "c": 12.175}, "sites": [["Hf", "6c", 0, 0, 0.3754], ["Cr", "3a", 0, 0, 0], ["Fe", "9d", 0.5, 0, 0.5]], "relaxed_in": "r²SCAN", "starting_structure": "a calculated one from the Alexandria database"}, "ground_state": {"method": "r²SCAN", "program": "our DFT code", "energy_above_hull_meV_per_atom": 94, "magnetic_order": "antiferromagnetic"}, "notes_on_the_results": {"notes": ["Within 1.5 eV of the Fermi level the density of states, per eV and atom and averaged over about 0.1 eV, is highest (1.80) at −1.30 eV. Within 1.5 eV of the Fermi level it is lowest (0.60) at +0.60 eV.", "The remaining notes are on the crystal's structure and ground state.", "In its magnetic order, a distortion shifts atoms by up to 0.01 Å, which is averaged out in the structure that is given."]}, "run_times": {"this_property": ["Our DFT code, r²SCAN single point with density of states (12 atoms, 9×9×9 k-mesh, 16×16×16 k-mesh for the density of states, spin-polarised): 2.8 min on 16 vCPUs (AMD EPYC)."]}}